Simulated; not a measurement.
{"formula": "LaPd2As2", "space_group": "I4/mmm", "property": "orbital make-up of the electronic states", "method": {"name": "r²SCAN, with Löwdin's projections of the states", "program": "our DFT code", "known_error": "In our tests on 61 crystals, our DFT code and VASP agreed within 0.05 eV on a centre and 1 point on a share nine times in ten, but another choice of orbitals often changes a share by 10 to 60% of itself, and typically moves a centre by 0.1 eV, or by 0.3 for an early metal's d and 0.7 for a metal's p."}, "notes": ["Our DFT code projects the states on free atoms' orbitals, made orthogonal by Löwdin's method, and our own script averages over energy, so counts and shares are approximate.", "A shell's centre is the mean energy of the middle 80% of its filled states, over all its element's atoms, and its marks are the means around their 10% and 90% points. Its count includes its share of the bonds, so a formally empty shell has one too.", "Energies are from the Fermi level, and states are counted down to −12 eV, or −17 for La 5d, As 4s and As 4p. A shell may have gaps between its marks, so its centre is a mean and needn't be a level. Weight in a distant band can pull a mark far out, and the centre too.", "Densities of states are of both spins, and are converged to about 5%, except beside narrow peaks and in dips. Those at the Fermi level are averaged over about 0.1 eV, so beside a steep edge they take in its tail.", "The rest of the states lies in shells that aren't named, such as most elements' outer s, or in no orbital, as between the atoms. Most metals' empty p shells aren't projected on, so their neighbours' counts and shares take in part of that weight.", "The d shell of La is wide enough to take in part of the neighbours' states, so its weight in the filled states and at the Fermi level can be too high.", "The f shell of La is empty in the free atom, so its count is mixed in from other states, and its weight in the filled states and at the Fermi level depends much on the projection.", "The remaining notes are on the crystal's structure and ground state.", "A real form can lie above another if it is made at high pressure or temperature. DFT can also misrank two forms, as r²SCAN puts rutile above anatase, and hcp Co above bcc."], "caution": "The crystal's structure or ground state is in some doubt; see the notes after the results.", "values": {"filled_shells": {"La 5d": {"electrons_per_atom": 2.1, "centre_eV": -2.87, "lower_mark_eV": null, "upper_mark_eV": -0.5}, "La 4f": {"electrons_per_atom": 0.2, "centre_eV": -1.94, "lower_mark_eV": -5.1, "upper_mark_eV": -0.2}, "Pd 4d": {"electrons_per_atom": 9.3, "centre_eV": -3.34, "lower_mark_eV": -5.2, "upper_mark_eV": -1.3}, "As 4s": {"electrons_per_atom": 1.6, "centre_eV": -11.8, "lower_mark_eV": -13.1, "upper_mark_eV": -5.9}, "As 4p": {"electrons_per_atom": 3.5, "centre_eV": -4.18, "lower_mark_eV": -6.3, "upper_mark_eV": -0.9}}, "states_at_the_fermi_level_per_eV_per_atom": 0.3, "mean_states_per_eV_per_atom_in_ranges_from_the_fermi_level": {"−1.5 to 0 eV": 0.65, "−0.3 to 0 eV": 0.36, "0 to 0.3 eV": 0.26, "0 to 1.5 eV": 0.4}, "shares_at_the_fermi_level_percent": {"As 4p": 34, "Pd 4d": 29, "La 5d": 21, "La 4f": 6, "As 4s": 4, "the rest": 6}, "states_at_the_fermi_level_per_eV_per_atom_of_its_element": {"La 5d": 0.31, "La 4f": 0.097, "Pd 4d": 0.22, "As 4s": 0.031, "As 4p": 0.25}}, "structure": {"cell": {"a": 4.338, "c": 10.403}, "sites": [["La", "2a", 0, 0, 0], ["Pd", "4d", 0, 0.5, 0.25], ["As", "4e", 0, 0, 0.3794]], "relaxed_in": "r²SCAN", "starting_structure": "a calculated one from the Materials Project"}, "ground_state": {"method": "r²SCAN", "program": "our DFT code", "energy_above_hull_meV_per_atom": 24, "magnetic_order": "none"}, "notes_on_the_results": {"notes": ["Part of La 5d lies far down, among the s bands, which pull its lower mark down to −8.8 eV, so that isn't given as a value.", "Within 1.5 eV of the Fermi level the density of states, per eV and atom and averaged over about 0.1 eV, is highest (1.14) at −1.20 eV. It stays above half of that from −1.38 to −0.73 eV. Within 1.5 eV of the Fermi level it is lowest (0.25) at +0.30 eV.", "The remaining notes are on the crystal's structure and ground state.", "The crystal lies 24 meV per atom above another structure of this formula, one built by analogy with a form of LaNi₂As₂, in space group P4/nmm."]}, "run_times": {"this_property": ["Our DFT code, r²SCAN single point with density of states (5 atoms, 9×9×9 k-mesh, 16×16×16 k-mesh for the density of states): 21 s on 4 vCPUs (AMD EPYC)."]}}